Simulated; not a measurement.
{"property": "XPS core-level shifts at a defect", "host": "4H-SiC", "formula": "SiC", "space_group": "P6_3mc", "defect": "B on a site of C next to P on a site of Si", "symbol": "B_C–P_Si(0)", "charge": 0, "series": ["Core-level shifts of B in 4H-SiC", "Core-level shifts of P in 4H-SiC", "Core-level shifts of the host's atoms around a guest on a site of C next to P on a site of Si in 4H-SiC"], "method": "Every value is calculated by DFT, and not measured, in the plane-wave PAW program VASP 6.6.1. The cell has 160 sites, on a lattice from r²SCAN in our DFT code, with one mean-value k-point, a cutoff of 410 eV and the PAW files B_GW, C, P_GW and Si_GW. The start is the lowest state of this charge in an earlier search of many sites, shapes and spins, in r²SCAN and HSE06. Its relaxation is in the meta-GGA r²SCAN, as a closed shell. That state's bonds, charges and core levels are used to choose at most three atoms, within 5.5 Å of the defect. On that structure, r²SCAN, the screened hybrid HSE06 and the GGA PBEsol give each one's binding energy as the difference of two total energies (ΔSCF), without and with a whole core hole. Its electron leaves the cell, the valence electrons relax, and the atoms and the other core electrons are held. The hole has no spin, and there is no spin–orbit coupling. Such an energy holds a constant of the PAW file, so only its shift is given, from a reference in the same supercell. Our own code aligns each cell with the perfect one by its far atoms' core levels, and takes out the potential of a charged defect's images, as Kumagai and Oba's point charges (Phys. Rev. B 89, 195205) in the crystal's calculated static permittivity. Bader charges are from critic2, with the smooth valence density summed in the whole density's basins, so they can differ from all-electron ones. The warm-ups start from neutral atoms' density, which in a charged cell draws a harmless warning from VASP's mixer (BRMIX).", "definitions": "A positive shift is to a higher binding energy. It's that between two peaks of one sample, with one Fermi level, in the limit of few defects. A defect that moves the Fermi level also moves all the peaks together, which isn't counted. A charged defect's own potential is counted, with no screening by free carriers or by a nearby defect of the other sign. The initial-state part is from the Kohn–Sham core level in the ground state, and the screening part is the rest, which is negative where the electrons screen the hole better than at the reference. The final state is the one that an SCF with a closed shell reached, and there are no satellites, widths or intensities. Few atoms lie beside a dilute defect, so a shift doesn't show that its peak could be seen. A small v is a vacancy.", "lab_check": "This method missed its lab check, whose mark was a mean miss of 25%. On 36 shifts of a host's atom with one or two known bonds changed, r²SCAN's mean miss was 0.63 eV, or 56% of the measured shifts' mean size (59% in HSE06 and 52% in PBEsol). Of the 34 that were measured at 0.3 eV or more, it gave 33 the right sign and 1 almost no shift, but it gave the smaller shift of Si–H in silicon the wrong sign. All are lines of O, C, Si, Ge or As, so no metal's line was checked, and none was measured at a lone defect in a bulk crystal. They are of the same bond at a surface, at an interface or in a film, where its strain, screening and charge differ. Our shift was too large in 13 of the 14 where our defect was charged (mostly O–H), and too small in 15 of the 22 where it was neutral. On 6 shifts between two forms of a guest, mostly in heavily doped or implanted samples, r²SCAN's mean miss was 2.55 eV (89%), with every sign right. Most of that miss is from two shifts in SiO₂ between forms of opposite charge, which it made about 2.5 times too large.", "known_error": "In our tests in r²SCAN, a cell about twice as large moved 35 shifts at 16 charged defects by a mean 0.02 eV (1.5% of their mean size) and at most 0.08, and 12 shifts at 6 neutral ones by a mean 0.04 eV (6%) and at most 0.15, at a deep defect in silicon. A cutoff of 600 eV with harder PAW files for the light elements moved 20 shifts by a mean 0.01 eV (0.7%). Like atoms' core levels in the perfect cells differ by up to 0.04 eV, and mostly by under 0.01, so a shift of under 0.1 eV means little. Searching 61 defects again, with three times the random moves, found a lower state at 7 of their 183 stable charges (4%).", "notes": ["In our test on one pair of gas molecules, the frozen core of this PAW file for B made the B 1s shift 7% larger than all-electron ΔSCF's in PySCF.", "In our tests on a few gas molecules, the frozen core of this PAW file for P made P 2p shifts about 8% larger than all-electron ΔSCF's in PySCF."], "lines": [{"line": "B 1s", "atom": "B1", "which": "the defect's own B", "neighbours_in_r²SCAN": "1 P at 1.85 Å and 3 Si at 1.94 Å", "Bader_charge_in_r²SCAN_e": -1.58, "against": "the line of B_Si(-1) in the same crystal", "shift_eV": {"r²SCAN": -2.8, "HSE06": -2.83, "PBEsol": -2.55}, "agreement_between_methods": "The three methods agree on the sign. They span 0.28 eV, or 10% of their mean size.", "parts_in_r²SCAN_eV": {"initial_state": -2.62, "screening": -0.18}, "alignment_and_images_included_in_r²SCAN_eV": 0.4, "reference_sites_in_r²SCAN": [{"neighbours": "4 C at 1.77 to 1.78 Å", "Bader_charge_e": 1.7}]}, {"line": "P 2p", "atom": "P2", "which": "the defect's own P", "neighbours_in_r²SCAN": "3 C at 1.84 Å and 1 B at 1.85 Å", "Bader_charge_in_r²SCAN_e": 1.37, "against": "the line of P_Si(+1) in the same crystal", "shift_eV": {"r²SCAN": -1.26, "HSE06": -1.27, "PBEsol": -1.19}, "agreement_between_methods": "The three methods agree on the sign. They span 0.08 eV, or 6% of their mean size.", "parts_in_r²SCAN_eV": {"initial_state": -1.22, "screening": -0.04}, "alignment_and_images_included_in_r²SCAN_eV": -0.34, "reference_sites_in_r²SCAN": [{"neighbours": "4 C at 1.82 Å", "Bader_charge_e": 2.33}]}, {"line": "C 1s", "atom": "C4", "which": "the C whose bonds the defect changes most, or one of several such, which is on or near a site of its own, 1.8 Å from the nearest part of the defect", "neighbours_in_r²SCAN": "1 P at 1.84 Å and 3 Si at 1.91 to 1.92 Å", "Bader_charge_in_r²SCAN_e": -2.48, "against": "the line of C on the same kind of site in the perfect crystal", "shift_eV": {"r²SCAN": 0.6, "HSE06": 0.62, "PBEsol": 0.56}, "shift_from_the_mean_line_of_all_its_sites_eV": {"r²SCAN": 0.58, "HSE06": 0.59, "PBEsol": 0.54}, "agreement_between_methods": "The three methods agree on the sign. They span 0.06 eV, or 10% of their mean size.", "parts_in_r²SCAN_eV": {"initial_state": 0.69, "screening": -0.09}, "alignment_and_images_included_in_r²SCAN_eV": -0.01, "reference_sites_in_r²SCAN": [{"is_this_atom's": true, "share": 0.5, "neighbours": "4 Si at 1.88 to 1.90 Å", "Bader_charge_e": -2.73, "shift_from_the_mean_eV": -0.03}, {"share": 0.5, "neighbours": "4 Si at 1.89 Å", "Bader_charge_e": -2.73, "shift_from_the_mean_eV": 0.03}]}], "structure_in_r²SCAN": {"shape": "One B lies on a 4-fold site of C, with 1 P at 1.85 Å and 3 Si at 1.94 Å. One P lies on a 4-fold site of Si, with 3 C at 1.84 Å and 1 B at 1.85 Å. Those two atoms are 1.85 Å apart. The site of C that holds B is of kind 2 of 2, which has 4 Si at 1.89 Å in the perfect crystal. The site of Si that holds P is of kind 1 of 2, which has 4 C at 1.88 to 1.89 Å in the perfect crystal.", "largest_force_eV_per_Å": 0.03, "triplet_above_the_closed_shell_at_this_structure_and_k_point_eV": 2.9, "nearest_and_most_shifted_atoms": {"columns": "atom, x, y and z (Å from the defect's middle), Bader charge (e), and initial-state shift (eV; B 1s, C 1s, P 2p and Si 2p) from its own site in the perfect crystal, or for one of the defect's own atoms from its reference", "rows": ["B1 0.000 0.001 0.923 -1.58 -2.62", "P2 0.000 0.000 -0.923 +1.37 -1.22", "C3 1.497 0.863 -1.543 -2.49 +0.68", "C4 0.001 -1.729 -1.544 -2.48 +0.69", "C5 -1.496 0.864 -1.544 -2.48 +0.69", "Si6 0.000 1.810 1.613 +2.56 -0.61", "Si7 1.567 -0.905 1.613 +2.56 -0.61", "Si8 -1.569 -0.905 1.613 +2.56 -0.60", "Si9 1.531 2.670 -0.895 +2.73 +0.12", "Si10 -3.077 -0.011 -0.897 +2.73 +0.12", "Si11 3.078 -0.011 -0.895 +2.73 +0.12", "Si12 -1.548 -2.661 -0.897 +2.73 +0.12", "Si13 1.549 -2.661 -0.896 +2.73 +0.13", "Si14 -1.530 2.671 -0.896 +2.73 +0.13", "Si15 -1.535 0.886 -3.451 +2.73 +0.09", "Si16 0.001 -1.774 -3.451 +2.73 +0.09"]}, "references": {"B_Si(-1)": "One B lies on a 4-fold site of Si, with 4 C at 1.77 to 1.78 Å. The site of Si that holds B is of kind 2 of 2, which has 4 C at 1.89 to 1.90 Å in the perfect crystal.", "P_Si(+1)": "One P lies on a 4-fold site of Si, with 4 C at 1.82 Å. The site of Si that holds P is of kind 1 of 2, which has 4 C at 1.88 to 1.89 Å in the perfect crystal."}, "primitive_cell_Å": ["3.0779 0.0000 0.0000", "-1.5390 2.6655 0.0000", "0.0000 0.0000 10.0772"], "supercell_matrix": [[0, 4, 0], [2, -1, -1], [-5, -2, 0]], "nearest_image_Å": 12.3}, "run_times": ["r²SCAN relaxation in VASP, with core levels and a triplet's single point, 3 runs (160 atoms): 224 to 345 s each on 16 vCPUs (AMD EPYC, Intel Xeon).", "r²SCAN relaxation of the perfect cell in VASP, with core levels and Bader charges (160 atoms): 369 s on 16 vCPUs (AMD EPYC).", "r²SCAN single point in VASP, and its Bader charges in critic2, 4 runs (160 atoms): 179 to 301 s each on 16 vCPUs (AMD EPYC).", "r²SCAN single points without a core hole and with each, in VASP, from a semilocal warm-up, 4 runs (160 atoms): 296 to 752 s each on 16 vCPUs (AMD EPYC, Intel Xeon).", "HSE06 single point without a core hole, in VASP, from a semilocal warm-up, 4 runs (160 atoms): 400 to 651 s each on 16 vCPUs (AMD EPYC).", "HSE06 single point with a core hole, in VASP, from a semilocal warm-up, 7 runs (160 atoms): 534 to 755 s each on 16 vCPUs (AMD EPYC, Intel Xeon).", "PBEsol single points without a core hole and with each, in VASP, from a semilocal warm-up, 4 runs (160 atoms): 174 to 312 s each on 16 vCPUs (AMD EPYC).", "PBEsol single point without a core hole, in VASP, from a semilocal warm-up (160 atoms): 72 s on 16 vCPUs (AMD EPYC)."]}